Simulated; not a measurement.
{"formula": "KSr2PuCl8", "space_group": "P2/m", "property": "refractive index and optical absorption", "method": {"name": "r²SCAN+rVV10 by independent particles, moved to HSE06's gap, without excitons, local fields, phonons or spin–orbit coupling", "program": "dft", "known_error": "We have no test on magnets, and in our tests on 54 other crystals with direct gaps over 1.2 eV, it missed the refractive index measured below the gap by 3% on average."}, "notes": ["Spin–orbit coupling, which is left out, splits a partly filled f shell, and may change the gap and this spectrum markedly.", "The onsets share the error of HSE06's gap. We have no test on such magnets, and in our tests on four magnetic dioxides of actinides HSE06 missed the measured gap by 0.3 eV on average.", "Coordinates of k are in the reciprocal axes of the conventional cell.", "The remaining notes are on the crystal's structure and ground state.", "A partly filled 5f shell has several states in r²SCAN, and a calculation can end in one that is up to 0.1 eV per atom above the lowest, with another gap and another ranking of the magnetic orders.", "r²SCAN puts the filled 5f levels of plutonium too high and the empty ones too low, so the real gap may be much wider than r²SCAN's, as it was by 1.5 to 2 eV in our tests of three dioxides.", "With spin–orbit coupling a gap in r²SCAN+rVV10 is usually too narrow, so it needn't be nearer the real one than the gap without.", "r²SCAN+rVV10 can choose the wrong magnetic order, or give one to a crystal that really has none."], "caution": "Some of these results are doubtful; see the notes after them.", "values": {"refractive_index_at_long_wavelengths": 1.6, "electronic_permittivity": 2.56, "refractive_index_at_589_nm": 1.62, "refractive_index_at_589_nm_by_polarisation": {"perpendicular to the ab plane": 1.6, "along a": 1.61, "along b": 1.63}, "birefringence_at_long_wavelengths": 0.031, "birefringence_at_589_nm": 0.033, "abbe_number": 56, "onset_of_direct_absorption_at_1_per_μm_eV": 5.96, "onset_above_band_gap_eV": 2.29, "onset_of_direct_absorption_at_10_per_μm_eV": 6.23, "direct_absorption_at_589_nm_per_μm": 0, "efficiency_of_an_ideal_solar_cell_0.5_μm_thick_by_direct_absorption_percent": 0.0}, "structure": {"cell": {"a": 6.551, "b": 9.013, "c": 6.43, "beta": 90.26}, "sites": [["K", "1a", 0, 0, 0], ["Sr", "2l", 0.5, 0.245, 0.5], ["Pu", "1b", 0, 0.5, 0], ["Cl", "2m", 0.2573, 0, 0.3792], ["Cl", "2n", 0.2479, 0.5, 0.3497], ["Cl", "4o", 0.2441, 0.2773, 0.8627]], "relaxed_in": "r²SCAN+rVV10", "starting_structure": "a calculated one from the Alexandria database"}, "ground_state": {"method": "r²SCAN+rVV10", "program": "dft", "energy_above_hull_meV_per_atom": 91, "magnetic_order": "ferromagnetic", "kind_of_order_is_decided_in_this_method": false}, "notes_on_the_results": {"notes": ["Every transition is moved up by 2.54 eV, which makes the least direct gap 3.70 eV, as in HSE06. That is also its band gap, to within 0.02 eV.", "The transition across r²SCAN+rVV10's least direct gap, at the zone-boundary point k = (0.5, 0, 0), is forbidden or nearly so: its Kane energy 2|p|²/m is under 0.01 eV. No transition at that point up to 3.0 eV higher has a mean Kane energy of 1 eV.", "Direct absorption that is under 1 per μm, but can still matter in a thick piece, begins at the least direct gap of 3.70 eV.", "Some polarisation reaches 1 per μm at 4.42 eV, but from 4.46 to 5.93 eV none does, and only at 6.08 eV do they all. The first polarisation lies at 28° from c and the last at 11° from c, 17° apart. In between, the strongest absorption falls back to 0.00 per μm, at 4.85 eV.", "Up to 11 eV, the mean ε₂, smoothed by 0.1 eV, has peaks of 0.71 at 6.3 eV and 0.52 at 7.2 eV.", "The shift exceeds the gap that it corrects, so the strength of the absorption near the edge is uncertain. Where that absorption is strong, the index is uncertain too, even at long wavelengths. In a magnet one shift for all transitions is crude, and those within an ion's own shell, which colour many such crystals, are missing. With Pu, spin–orbit coupling could lower the edge by anything from almost nothing to about 1.2 eV, and no value from this spectrum is corrected for that. If p, d or f levels of Pu form a band edge, spin–orbit coupling mixes them, which can brighten a weak or forbidden transition, though not one that parity forbids, and can shrink the spread between polarisations. r²SCAN+rVV10 misplaces the f levels of Pu, so the transitions from or to them are unreliable.", "A weaker band lies below the main absorption, and the onset at 1 per μm may be either's.", "The remaining notes are on the crystal's structure and ground state.", "The ground state's moments on plutonium are the spins alone, without the orbital moments that spin–orbit coupling brings. The real moments on plutonium, and their order, may be quite different, or they may vanish.", "The magnetic order is undecided, since the lowest states are too close to rank with confidence."]}, "run_times": {"this_property": ["HSE06 single point with band energies, 2 runs (12 atoms, 24 k-points, bands at 5 k-points, spin-polarised): 5.2 min each on 16 vCPUs (Intel Xeon).", "PBEsol+U single point, 2 runs (12 atoms, 8 k-points, spin-polarised): 21 to 34 s each on 4 vCPUs (Intel Xeon).", "PBEsol+U search for the lowest filling of the orbitals (12 atoms, 8 k-points, spin-polarised, light settings): 2.2 min on 4 vCPUs (Intel Xeon).", "r²SCAN+rVV10 single point with independent-particle optics, 2 runs (12 atoms, 96 k-points, spin-polarised): 1.7 min (1 k-point for the optics, 42 empty bands) and 9.1 min (89 empty bands, k·p interpolation between the k-points) on 16 vCPUs (Intel Xeon).", "Together these used 5.9 vCPU-hours."]}}